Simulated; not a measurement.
{"formula": "SrNi2V2O8", "space_group": "R-3", "property": "lattice thermal conductivity", "of": {"temperature_K": 300}, "method": {"name": "the phonons' Boltzmann equation with three-phonon, four-phonon and isotope scattering but none by spins, and wave-like tunnelling between branches, on forces from r²SCAN+U", "program": "The DFT code, and phono3py 4.13, with our own scripts for the force constants, the four-phonon rates and the isotopes' scattering", "known_error": "In our test of r²SCAN near 300 K on 44 crystals that are bonded in three dimensions, it lay typically 13% above single crystals' measured values and 50% above polycrystals', and one in ten was off by a factor of 2. None of those was a metal or a magnet, or held hydrogen. Our first tests had four-phonon rates from the quartic constants alone. With this record's method, on r²SCAN's or r²SCAN+rVV10's forces from the DFT code, 68 crystals' conductivities near 300 K lay a median of 12% above their measured values, and missed them by a factor of 1.3 on average. Most of those have no molecular ion."}, "notes": ["The crystal is taken as perfectly ordered, and any mixing of its elements on one kind of site, as in a solid solution, would usually lower the conductivity, and greatly if their masses differ widely.", "The conductivity is a mean over directions, for the perfect lattice as it is at 0 K, whether or not that survives to this temperature.", "The force constants were fitted to the forces in 108 randomly displaced supercells, with Born charges found by perturbation theory with PBEsol+U, on the crystal as relaxed in that, with a U of 6.2 eV on Ni and 2.4 eV on V.", "The forces are those of the antiferromagnetic state that was calculated, at 0 K. Heat that the spins carry is left out, and so is their scattering of phonons. That scattering would lower the lattice's part, above all where the spins are disordered. In our test at 300 K, MnF₂, MnO and MnTe, and NiO and Fe₂O₃ with a U, came out at 0.7 to 1.4 times their measured conductivities, but Cr₂O₃ at 3.4 times.", "The strongest bonds set the cubic forces' share, which says little of a loosely held atom.", "The carriers' medians are weighted by the heat that each mode carries, and that of the free path needn't be the product of the other two. These medians follow whichever modes still carry the heat, so more scattering can raise them.", "Branches are counted from the lowest at each wavevector.", "The phonons' mesh has 729 wavevectors, and a listed mode's share of the heat is that of all its equivalent wavevectors together. The modes nearest Γ also stand for the longer waves that the mesh misses, so their shares, and those of the lowest frequencies, depend on the mesh. The four-phonon rates are sampled at random, so the lifetime and share of a mode that is scattered mostly that way can be far off.", "Tunnelling between branches is in the conductivity, and is left out of the shares of the heat and of the medians.", "The heat capacity and the diffusivity too are the vibrations' alone.", "Wavevectors q are in the reciprocal axes of the conventional cell.", "The remaining notes are on the crystal's structure and ground state.", "In our tests on oxides of divalent Mn or Ni, the gap in r²SCAN with a U was mostly too narrow, by up to 1.8 eV.", "r²SCAN+U can choose the wrong magnetic order, or give one to a crystal that really has none."], "values": {"conductivity_W_per_m_K": 2.0, "conductivity_by_axis_W_per_m_K": {"a": 2.3, "b": 2.3, "c": 1.3}, "isotopically_pure_conductivity_W_per_m_K": 2.0, "conductivity_in_100_nm_grains_W_per_m_K": 1.8, "conductivity_by_axis_within_one_100_nm_grain_W_per_m_K": {"a": 2.1, "b": 2.1, "c": 1.2}, "frequency_below_which_heat_is_carried_in_100_nm_grains_cm-1": {"50%": 109, "90%": 379}, "percent_of_heat_by_the_lowest_three_branches_in_100_nm_grains": 39, "lattice_thermal_diffusivity_mm2_per_s": 0.76, "isochoric_heat_capacity_MJ_per_m3_K": 2.61, "heat_carriers": {"median_free_path_nm": 3.0, "median_speed_km_per_s": 2.3, "median_lifetime_ps": 1.4, "percent_of_heat_capacity_that_carries_half_the_heat": 2.9}, "frequency_below_which_heat_is_carried_cm-1": {"50%": 95, "90%": 362}, "percent_of_heat_by_frequency_cm-1": {"0 to 50": 28, "50 to 100": 24, "100 to 150": 14, "150 to 200": 11, "200 to 250": 7, "250 to 300": 2, "300 to 350": 3, "350 to 400": 4, "400 to 450": 3, "over 450": 5}, "percent_of_heat_by_branch": {"1": 15, "2": 16, "3": 14, "4": 3, "5": 8, "6": 5, "7 to 39": 39}, "modes_that_carry_the_most_heat": [{"branch": 3, "at": "q = (1/9, 0, 0)", "equivalent_wavevectors": 6, "frequency_cm-1": 52, "speed_km_per_s": 5.6, "lifetime_ps": 5.6, "percent_of_heat": 5.0}, {"branch": 2, "at": "q = (1/9, 0, 0)", "equivalent_wavevectors": 6, "frequency_cm-1": 29, "speed_km_per_s": 3.3, "lifetime_ps": 9.7, "percent_of_heat": 3.1}, {"branch": 1, "at": "q = (1/9, 0, 0)", "equivalent_wavevectors": 6, "frequency_cm-1": 26, "speed_km_per_s": 3.0, "lifetime_ps": 12, "percent_of_heat": 3.0}, {"branch": 1, "at": "q = (0, 1/9, 1/3)", "equivalent_wavevectors": 6, "frequency_cm-1": 28, "speed_km_per_s": 2.7, "lifetime_ps": 18, "percent_of_heat": 3.0}, {"branch": 2, "at": "q = (0, 1/9, 1/3)", "equivalent_wavevectors": 6, "frequency_cm-1": 30, "speed_km_per_s": 2.8, "lifetime_ps": 13, "percent_of_heat": 2.4}, {"branch": 3, "at": "q = (0, 1/9, 1/3)", "equivalent_wavevectors": 6, "frequency_cm-1": 59, "speed_km_per_s": 5.2, "lifetime_ps": 3.4, "percent_of_heat": 2.2}, {"branch": 3, "at": "q = (0, 0, 1/3)", "equivalent_wavevectors": 2, "frequency_cm-1": 22, "speed_km_per_s": 4.3, "lifetime_ps": 20, "percent_of_heat": 2.0}, {"branch": 3, "at": "q = (1/9, 0, 1/3)", "equivalent_wavevectors": 6, "frequency_cm-1": 56, "speed_km_per_s": 5.0, "lifetime_ps": 3.4, "percent_of_heat": 1.9}], "heat_capacity_weighted_anharmonic_linewidth_percent_of_frequency": 3.5, "cubic_forces_at_classical_thermal_displacements_percent_of_harmonic": 16, "four_phonon_percent_of_heat_carrying_phonons_scattering": 19, "tunnelling_percent_of_conductivity": 21}, "structure": {"cell": {"a": 4.999, "c": 21.489}, "sites": [["Sr", "3a", 0, 0, 0], ["Ni", "6c", 0, 0, 0.1706], ["V", "6c", 0, 0, 0.4208], ["O", "6c", 0, 0, 0.3438], ["O", "18f", 0.0092, 0.3264, 0.1112]], "relaxed_in": "r²SCAN+U (U = 2.4 eV on Ni and 1 eV on V)", "starting_structure": "a calculated one from the Open Quantum Materials Database"}, "ground_state": {"method": "r²SCAN+U", "program": "dft", "energy_above_hull_meV_per_atom": 27, "magnetic_order": "antiferromagnetic"}, "notes_on_the_results": {"notes": ["The isotopes' scattering is by Tamura's formula, with each atom's density of modes from our own sum over 25,641 wavevectors, in place of phono3py's widths.", "The four-phonon rates are our own sum of the golden rule. Beside the quartic constants, their amplitude has the cubic ones in second order, which cancel much of the quartic term where stiff bonds swing.", "Resonances, which the three-phonon rates already count, are subtracted from the four-phonon ones, and a rate that then falls below zero is set to zero.", "The conductivity along c may not be converged, since the mesh of phonons has no more wavevectors along c than the coarser one that checks it.", "The conductivity would be 22% higher without four-phonon scattering, and unchanged in the relaxation-time approximation.", "Our own correction for the longest sound waves, which phono3py's mesh samples poorly, gives 8% of the conductivity.", "The grains' walls are taken to scatter every phonon. The conductivity in grains includes 0.41 W/(m K) of tunnelling, which was calculated again with the walls' scattering added to the modes' widths. The values by axis within one grain include tunnelling.", "Tunnelling isn't calculated again for the mean values without four-phonon scattering and with one isotope of each element, but is held at 0.41 W/(m K).", "By the fitted force constants, the lowest optical mode at Γ is 70 cm⁻¹, moving the atoms mostly perpendicular to c, with 77% of its kinetic energy on Sr and 13% on O; and the lowest mode of the waves that double the cell, at q = (0, 0, 3/2), is 57 cm⁻¹, moving the atoms mostly perpendicular to c, with 94% of its kinetic energy on Sr. A mode can be low because its atoms are heavy, so these shares needn't show which atom is held most loosely.", "A separate calculation of its harmonic spectrum, by frozen waves, found no imaginary mode at its own wavevectors.", "The remaining notes are on the crystal's structure and ground state.", "The crystal lies 27 meV per atom above another structure of this formula, a measured one (COD 2002120) in space group I4_1cd."]}, "run_times": {"this_property": ["Drawing of randomly displaced supercells: 2 s on 4 vCPUs (Intel Xeon).", "r²SCAN+U single point, 108 runs (spin-polarised): from 9 s (52 atoms, 2×2×2 k-mesh) to 51 s (65 atoms, 6 k-points) on 16 vCPUs, summing to 45 min.", "r²SCAN+U single point, 4 runs (39 atoms, 6 k-points, spin-polarised): 34 to 35 s each on 4 vCPUs (Intel Xeon), summing to 2.3 min.", "PBEsol+U single point, 2 runs (13 atoms, spin-polarised): 15 s (81 k-points) and 38 s (256 k-points) on 4 vCPUs (Intel Xeon).", "PBEsol+U relaxation (13 atoms, 81 k-points, spin-polarised, 7 steps): 12 s on 16 vCPUs (Intel Xeon).", "PBEsol+U single point with band energies, 2 runs (13 atoms, 256 k-points, spin-polarised): 18 s (bands at 39 k-points) and 20 s (bands at 80 k-points) on 16 vCPUs (Intel Xeon).", "PBEsol+U DFPT permittivity and Born charges with their ground state (13 atoms, 81 k-points, further k-points of its own for the field's response, spin-polarised): 40 s on 16 vCPUs (Intel Xeon).", "phono3py and our own script, phonon Boltzmann transport with three-phonon scattering and randomly sampled four-phonon processes, after a fit of force constants to given forces (13 atoms, 729 three-phonon q-points): 14 min on 16 vCPUs (AMD EPYC).", "Together these used 17 vCPU-hours."]}}